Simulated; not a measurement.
{"formula": "Li3FeV(PO4)2(OH)2", "space_group": "P1", "property": "band gap", "method": {"name": "HSE06, without phonons or spin–orbit coupling", "program": "dft", "known_error": "In our tests on 44 magnetic insulators of 3d metals, HSE06 missed the measured gap, mostly an edge of absorption, by 0.7 eV on average, and was usually too wide."}, "notes": ["Whether the gap is direct is judged in the zone of the magnetic cell, which is twice as large as the crystal's primitive cell and folds its bands.", "HSE06 can hold up moments and open a false gap in a compound that is really a metal, as many with one d electron or a mixed valence are.", "The remaining notes are on the crystal's structure and ground state.", "r²SCAN+U can choose the wrong magnetic order, or give one to a crystal that really has none."], "values": {"band_gap_eV": 2.18, "gap_type": "direct", "least_direct_gap_eV": 2.18, "sizes_of_the_largest_moments_within_atomic_spheres_μB": {"Fe": 3.48, "V": 1.55}}, "structure": {"cell": {"a": 5.183, "b": 5.38, "c": 7.464, "alpha": 106.89, "beta": 109.01, "gamma": 95.69}, "sites": [["Li", "1a", 0, 0, 0], ["Li", "1a", 0.2231, 0.2331, 0.8169], ["Li", "1a", 0.5335, 0.8109, 0.5297], ["Fe", "1a", 0.7374, 0.3953, 0.669], ["V", "1a", 0.7358, 0.3924, 0.1778], ["H", "1a", 0.0757, 0.4777, 0.0415], ["H", "1a", 0.3858, 0.3504, 0.3309], ["P", "1a", 0.059, 0.012, 0.431], ["P", "1a", 0.4143, 0.7538, 0.8963], ["O", "1a", -0.0029, 0.1571, 0.2746], ["O", "1a", 0.0519, 0.7204, 0.3248], ["O", "1a", 0.1283, 0.6225, 0.734], ["O", "1a", 0.3564, 0.1309, 0.5927], ["O", "1a", 0.4049, 0.0445, 0.0081], ["O", "1a", 0.4733, 0.5868, 0.0378], ["O", "1a", 0.5757, 0.4543, 0.3859], ["O", "1a", 0.6459, 0.7586, 0.8088], ["O", "1a", 0.8574, 0.0463, 0.544], ["O", "1a", 0.9115, 0.3343, 0.9642]], "relaxed_in": "r²SCAN+U (U = 2.5 eV on Fe and 1 eV on V)", "starting_structure": "a calculated one from the Alexandria database"}, "ground_state": {"method": "r²SCAN+U", "program": "dft", "energy_above_hull_meV_per_atom": 38, "band_gap_eV": 1.28, "magnetic_order": "antiferromagnetic"}, "run_times": {"this_property": ["HSE06 single point with band energies (38 atoms, 3×3×3 k-mesh, bands at 7 k-points, spin-polarised): 4.4 min on 16 vCPUs (Intel Xeon)."]}}